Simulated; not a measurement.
{"formula": "EuIrGa2", "space_group": "Cmcm", "property": "electric field gradients and quadrupole couplings", "method": {"name": "r²SCAN", "program": "dft", "known_error": "These runs use the DFT code's usual PAW data, as the ground state did."}, "notes": ["The gradients are for atoms at rest. Vzz is the tensor's principal value of largest size. A coupling is the size of eQVzz/h, for the isotope's tabulated quadrupole moment Q (Stone, IAEA, INDC(NDS)-0833, 2021).", "Spin–orbit coupling is left out, which can move the gradients at and beside Eu and Ir. In our tests it moved some heavy elements' by next to nothing, and Bi's in Bi₂Se₃ by over half.", "We haven't compared a gradient at Eu with measurement, so the known error doesn't cover it.", "The gradients are those of the magnetic state, whose order, uneven filling of the orbitals or slight distortion can give a site a gradient or an asymmetry that the structure's symmetry forbids. Where it makes a site's atoms differ, the largest is given. An NQR line leaves out the hyperfine field of that order, which would split it.", "The remaining notes are on the crystal's structure and ground state.", "r²SCAN puts Eu's filled 4f levels too high, which narrows the gap of a compound of divalent Eu or closes it, and its volume can be 5% too small. It also binds trivalent Eu too weakly, by about 0.6 eV for each Eu atom beyond its usual error, in our test against measurement.", "r²SCAN can choose the wrong magnetic order in a metal."], "caution": "Some of these results are doubtful; see the notes after them.", "structure": {"cell": {"a": 4.129, "b": 10.734, "c": 7.237}, "sites": [["Eu", "4c", 0, 0.0602, 0.25], ["Ir", "4c", 0, 0.7848, 0.25], ["Ga", "8f", 0, 0.3382, 0.0544]], "relaxed_in": "r²SCAN", "starting_structure": "a calculated one from the Alexandria database"}, "values": {"sites": {"Eu": {"Vzz_1e21_V_per_m2": -13.4, "asymmetry": 0.76, "isotope": "151Eu", "quadrupole_coupling_size_MHz": 294, "highest_NQR_line_MHz": 80.8}, "Ir": {"Vzz_1e21_V_per_m2": 14.8, "asymmetry": 0.14, "Vzz_axis": "along b", "isotope": "191Ir", "quadrupole_coupling_size_MHz": 293, "highest_NQR_line_MHz": 147}, "Ga": {"Vzz_1e21_V_per_m2": 7.57, "asymmetry": 0.04, "isotope": "69Ga", "quadrupole_coupling_size_MHz": 31.3, "highest_NQR_line_MHz": 15.7}}}, "ground_state": {"method": "r²SCAN", "program": "dft", "energy_above_hull_meV_per_atom": 17, "magnetic_order": "ferromagnetic"}, "notes_on_the_results": {"notes": ["By Löwdin's projections in the DFT code, Ir's d orbitals hold 8.12 electrons, and dxy + dx²−y² − (dxz + dyz)/2 − dz² is −0.06, with z along the axis of Vzz. These counts move charge from anions to cations, so they compare only between sites with like neighbours, and to about 0.03 electron. A positive imbalance makes Vzz more positive, but uneven p orbitals, which aren't counted, often outweigh it.", "The gradient at Ir is less sure than the known error says.", "At Eu and Ga, a coarser mesh of k-points may change the gradient by up to a quarter, or by 0.04 × 10²¹ V/m² where it is small."]}, "run_times": {"this_property": ["r²SCAN single point with electric field gradients (8 atoms, 2,520 k-points, spin-polarised): 2.7 min on 16 vCPUs (Intel Xeon).", "r²SCAN single point with electric field gradients on a coarser k-mesh as a check (8 atoms, 1,344 k-points, spin-polarised): 54 s on 16 vCPUs (Intel Xeon).", "r²SCAN single point (8 atoms, 576 k-points, spin-polarised): 67 s on 16 vCPUs (Intel Xeon).", "Together these used 76 vCPU-minutes."]}}